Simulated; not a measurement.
{"material": "amorphous Ti₀.₈Al₀.₂O₁.₉ on GaAs", "family": "amorphous insulators on silicon, germanium and other cubic channels", "design": {"channel": "GaAs", "host": "Ti", "guest": "Al", "share": 0.2, "nitrogen": 0}, "what": "one periodic stack of amorphous Ti₀.₈Al₀.₂O₁.₉ and GaAs(001), with two interfaces", "formula": "Al10Ga48Ti40As40O107", "method": "A stack is periodic, with two abrupt interfaces on GaAs(001), and has no native oxide, interlayer, hydrogen or fixed charge. Both of the channel's faces end in Ga. The insulator has just enough extra anions to take the electrons of the faces' cut bonds. The insulator was melted and quenched between the faces by the learned potential PET-MAD, with every mass set to 25 u, under restraints that keep the channel whole, its back bonds free of anions, the anions apart and the film unpolarised. Then r²SCAN relaxed it for up to about eight steps at one k-point, with the channel's inner planes held, and lined up the two sides by the potentials at their atoms. The insulator's edges are medians over 6 cells of the glass alone, which PET-MAD quenched and r²SCAN relaxed. They are from PBE0 with 1/ε∞ of exact exchange, in one snapshot of PET-MAD's zero-point and 300 K vibrations. The channel's edges are HSE06's at r²SCAN's lattice, with the valence edge raised as spin–orbit coupling raises r²SCAN's. The code is our DFT code, but for the channel's lattice and spin–orbit shift and the glass's ε∞, which are VASP's.", "check_against_measurements": {"summary": "This method failed its check, against internal photoemission from one group on 12 channels and photoemission from seven groups on silicon. Between channels, a change in the insulator's conduction edge over the channel's valence edge was 0.68 eV off (root mean square), where 0.5 was allowed and predicting no change gives 0.70. A change of insulator was 0.69 eV off for electrons, against 0.64, and 0.87 for holes, against 0.92. Without silica, both were about twice as far off as predicting no change. Against internal photoemission, the conduction edges of insulators other than silica lay 0.5 eV too low on silicon, on average, and 0.5 eV too high on germanium. Barriers for holes were 0.7 eV too high on average, and Al₂O₃'s and HfO₂'s on silicon 0.9 to 2.3 eV too high. Nine of the alloy channels weren't compared, SiGe among them. The channel's gap, which the barrier for electrons subtracts, is unchecked, as are the density, the permittivity and the bonds.", "properties": {}}, "caveats": ["The potential feels no long-range field, and it sets where the ions near the interface end up, and so the interface's dipole. Melting eight pairs again in r²SCAN moved their mean barriers by up to 0.7 eV, and the standard errors leave that out.", "A stack has a gap if r²SCAN gives it over 0.3 eV at its one k-point. The others are averaged in, and the mean is unsound if they are the majority.", "By our own rule, a cell is partly crystallised if its cations' strongest Bragg peak is over half a perfect crystal's. Glassy ones have 0.15 to 0.4 of it, and some lie between.", "The hybrid's gaps of these glasses can miss those of real films by about 2 eV either way. Silica's is 9.9 eV against a measured 8.9 (Afanas'ev and Stesmans, 2000)."], "this_stack": {"electron_barrier_ev": 0.911, "hole_barrier_ev": 2.575, "r2scan_gap_at_one_k_point_ev": 1.287}, "mean_of_all_stacks": {"electron_barrier_ev": 0.835, "hole_barrier_ev": 2.652, "percent_with_a_gap": 100.0}, "partly_crystallised": false, "strongest_bragg_peak_of_the_cations": 0.136, "mean_atom_of_the_channel_faces": {"bonds_to_insulator_anions": 2.062, "bonds_to_insulator_cations": 0.188, "bonds_along_the_face": 0.0, "share_with_under_four_bonds": 0.0}, "largest_force_left_ev_angstrom": 0.072, "quench_ps": 14.1, "structure_from_learned_potential": {"lattice_angstrom": [[11.336, 0.0, 0.0], [0.0, 11.336, 0.0], [0.0, 0.0, 33.113]], "sites_fractional": [["Ga", 0.951, 0.9762, 0.4519], ["Ga", 0.2747, 0.294, 0.4291], ["Ga", 0.9705, 0.492, 0.4327], ["Ga", 0.2707, 0.7789, 0.4204], ["Ga", 0.478, 0.9979, 0.4286], ["Ga", 0.7768, 0.2595, 0.4319], ["Ga", 0.4907, 0.4924, 0.4213], ["Ga", 0.7025, 0.7205, 0.4204], ["As", 0.1215, 0.3899, 0.3884], ["As", 0.3703, 0.1374, 0.3864], ["As", 0.1186, 0.8917, 0.3872], ["As", 0.3731, 0.6268, 0.3814], ["As", 0.629, 0.3632, 0.3867], ["As", 0.8844, 0.1123, 0.3927], ["As", 0.6104, 0.8787, 0.384], ["As", 0.869, 0.6261, 0.3857], ["Ga", 0.0048, 0.2477, 0.3463], ["Ga", 0.2476, 0.0029, 0.3433], ["Ga", 0.0054, 0.7555, 0.3444], ["Ga", 0.2449, 0.5013, 0.3416], ["Ga", 0.5014, 0.2468, 0.3427], ["Ga", 0.7519, 0.9998, 0.3449], ["Ga", 0.4994, 0.7504, 0.34], ["Ga", 0.749, 0.4968, 0.3431], ["As", 0.125, 0.125, 0.2996], ["As", 0.375, 0.375, 0.2996], ["As", 0.125, 0.625, 0.2996], ["As", 0.375, 0.875, 0.2996], ["As", 0.625, 0.125, 0.2996], ["As", 0.875, 0.375, 0.2996], ["As", 0.625, 0.625, 0.2996], ["As", 0.875, 0.875, 0.2996], ["Ga", 0.0, 0.0, 0.2568], ["Ga", 0.25, 0.25, 0.2568], ["Ga", 0.0, 0.5, 0.2568], ["Ga", 0.25, 0.75, 0.2568], ["Ga", 0.5, 0.0, 0.2568], ["Ga", 0.75, 0.25, 0.2568], ["Ga", 0.5, 0.5, 0.2568], ["Ga", 0.75, 0.75, 0.2568], ["As", 0.125, 0.375, 0.214], ["As", 0.375, 0.125, 0.214], ["As", 0.125, 0.875, 0.214], ["As", 0.375, 0.625, 0.214], ["As", 0.625, 0.375, 0.214], ["As", 0.875, 0.125, 0.214], ["As", 0.625, 0.875, 0.214], ["As", 0.875, 0.625, 0.214], ["Ga", 0.0, 0.25, 0.1712], ["Ga", 0.25, 0.0, 0.1712], ["Ga", 0.0, 0.75, 0.1712], ["Ga", 0.25, 0.5, 0.1712], ["Ga", 0.5, 0.25, 0.1712], ["Ga", 0.75, 0.0, 0.1712], ["Ga", 0.5, 0.75, 0.1712], ["Ga", 0.75, 0.5, 0.1712], ["As", 0.125, 0.125, 0.1284], ["As", 0.375, 0.375, 0.1284], ["As", 0.125, 0.625, 0.1284], ["As", 0.375, 0.875, 0.1284], ["As", 0.625, 0.125, 0.1284], ["As", 0.875, 0.375, 0.1284], ["As", 0.625, 0.625, 0.1284], ["As", 0.875, 0.875, 0.1284], ["Ga", 0.9883, 0.0085, 0.0871], ["Ga", 0.2469, 0.2575, 0.0848], ["Ga", 0.9991, 0.5002, 0.0839], ["Ga", 0.2503, 0.7508, 0.0873], ["Ga", 0.4957, 0.0042, 0.0901], ["Ga", 0.7514, 0.2566, 0.0819], ["Ga", 0.4983, 0.5, 0.0848], ["Ga", 0.7524, 0.7509, 0.0872], ["As", 0.1328, 0.3914, 0.0384], ["As", 0.3752, 0.1231, 0.0478], ["As", 0.1192, 0.8818, 0.0504], ["As", 0.3677, 0.6253, 0.0427], ["As", 0.6287, 0.3939, 0.0378], ["As", 0.876, 0.1261, 0.037], ["As", 0.6236, 0.884, 0.0511], ["As", 0.872, 0.6308, 0.0418], ["Ga", 0.0317, 0.2404, 0.9998], ["Ga", 0.229, 0.0121, 0.0084], ["Ga", 0.0161, 0.7503, 0.0064], ["Ga", 0.236, 0.5427, 0.9899], ["Ga", 0.5044, 0.2462, 0.0067], ["Ga", 0.7118, 0.0157, 0.0024], ["Ga", 0.5021, 0.7575, 0.011], ["Ga", 0.7208, 0.561, 0.9945], ["O", 0.9073, 0.3719, 0.7046], ["Al", 0.569, 0.7903, 0.6326], ["O", 0.2935, 0.3256, 0.6712], ["O", 0.0674, 0.6332, 0.5484], ["Ti", 0.1441, 0.1716, 0.7796], ["O", 0.2076, 0.2736, 0.9081], ["O", 0.9793, 0.3442, 0.8642], ["O", 0.1915, 0.1861, 0.5506], ["O", 0.4174, 0.8009, 0.5326], ["Ti", 0.4217, 0.4007, 0.6553], ["O", 0.917, 0.8122, 0.534], ["O", 0.7527, 0.9918, 0.8585], ["O", 0.4818, 0.1599, 0.7379], ["O", 0.373, 0.5647, 0.8472], ["Ti", 0.3979, 0.5454, 0.7935], ["O", 0.2337, 0.9223, 0.9626], ["O", 0.3118, 0.1642, 0.7856], ["Ti", 0.5667, 0.0512, 0.9316], ["O", 0.9893, 0.314, 0.5204], ["O", 0.3654, 0.8913, 0.4496], ["O", 0.7077, 0.4579, 0.4989], ["O", 0.6274, 0.1617, 0.8996], ["O", 0.4363, 0.9136, 0.7678], ["Ti", 0.9698, 0.2225, 0.6884], ["O", 0.6929, 0.9159, 0.788], ["O", 0.4499, 0.3981, 0.7851], ["O", 0.3389, 0.0263, 0.522], ["O", 0.0639, 0.8371, 0.8735], ["O", 0.9146, 0.9537, 0.7522], ["Ti", 0.8178, 0.6119, 0.8999], ["Ti", 0.8172, 0.3492, 0.516], ["O", 0.3286, 0.4992, 0.6273], ["Ti", 0.5547, 0.8083, 0.7789], ["O", 0.0638, 0.5794, 0.8334], ["O", 0.6788, 0.0223, 0.708], ["O", 0.5383, 0.1277, 0.5578], ["Ti", 0.3547, 0.1617, 0.5527], ["Ti", 0.0804, 0.7231, 0.4924], ["Ti", 0.7378, 0.8402, 0.8408], ["O", 0.0101, 0.7949, 0.6393], ["O", 0.4855, 0.9234, 0.6102], ["O", 0.02, 0.0453, 0.5002], ["O", 0.1905, 0.2093, 0.4657], ["O", 0.8299, 0.8843, 0.6819], ["O", 0.3901, 0.3028, 0.9716], ["Ti", 0.1588, 0.699, 0.7511], ["O", 0.5491, 0.1545, 0.8196], ["Al", 0.6103, 0.9894, 0.5834], ["O", 0.4732, 0.5353, 0.6861], ["Ti", 0.0875, 0.4844, 0.7919], ["Ti", 0.111, 0.9965, 0.8665], ["O", 0.003, 0.8198, 0.4593], ["O", 0.3809, 0.4102, 0.4551], ["O", 0.8476, 0.1425, 0.6675], ["Ti", 0.3546, 0.9991, 0.6334], ["Al", 0.0219, 0.9341, 0.5402], ["O", 0.7271, 0.6888, 0.5422], ["Ti", 0.5909, 0.7889, 0.9298], ["O", 0.3086, 0.5827, 0.5503], ["O", 0.0976, 0.523, 0.665], ["O", 0.6796, 0.942, 0.953], ["O", 0.2175, 0.6876, 0.6236], ["O", 0.2207, 0.9278, 0.6249], ["O", 0.5643, 0.0651, 0.4664], ["Ti", 0.0984, 0.195, 0.5083], ["O", 0.6001, 0.13, 0.9838], ["Ti", 0.3572, 0.6157, 0.9002], ["Al", 0.05, 0.4665, 0.5296], ["O", 0.1203, 0.7813, 0.7945], ["O", 0.7557, 0.206, 0.4868], ["O", 0.7292, 0.7534, 0.8975], ["O", 0.6632, 0.7728, 0.7348], ["O", 0.2642, 0.7499, 0.9091], ["O", 0.4749, 0.7622, 0.6769], ["Ti", 0.8444, 0.7372, 0.6542], ["O", 0.2602, 0.984, 0.882], ["O", 0.7396, 0.2991, 0.5616], ["O", 0.9772, 0.6436, 0.9048], ["O", 0.3683, 0.01, 0.6881], ["O", 0.124, 0.6561, 0.9766], ["O", 0.8927, 0.4917, 0.5429], ["Ti", 0.6159, 0.2372, 0.5889], ["O", 0.6685, 0.1065, 0.6173], ["Ti", 0.8819, 0.5089, 0.7274], ["Ti", 0.0464, 0.2542, 0.9038], ["O", 0.694, 0.8862, 0.6197], ["O", 0.8758, 0.3738, 0.4529], ["Ti", 0.7649, 0.9152, 0.7371], ["Ti", 0.6817, 0.1347, 0.8484], ["O", 0.982, 0.2924, 0.9509], ["Al", 0.0234, 0.733, 0.8338], ["Ti", 0.8826, 0.6478, 0.5577], ["Al", 0.4375, 0.6658, 0.5562], ["O", 0.1942, 0.4249, 0.5098], ["O", 0.1726, 0.1532, 0.9834], ["O", 0.8035, 0.9615, 0.4758], ["O", 0.303, 0.5233, 0.9401], ["Al", 0.1868, 0.5936, 0.5816], ["O", 0.1965, 0.0174, 0.748], ["O", 0.7201, 0.5367, 0.7259], ["O", 0.6839, 0.9564, 0.5369], ["O", 0.0005, 0.9934, 0.5865], ["O", 0.397, 0.3185, 0.539], ["O", 0.6275, 0.6913, 0.9814], ["O", 0.9074, 0.6424, 0.6907], ["Al", 0.6911, 0.061, 0.4934], ["O", 0.4917, 0.6523, 0.7642], ["O", 0.5146, 0.9153, 0.9013], ["O", 0.8704, 0.7588, 0.8295], ["O", 0.5036, 0.6663, 0.911], ["O", 0.2434, 0.5629, 0.7761], ["O", 0.229, 0.7217, 0.4716], ["O", 0.0463, 0.0249, 0.6745], ["O", 0.136, 0.3299, 0.7933], ["O", 0.0915, 0.8055, 0.7132], ["Al", 0.7723, 0.8406, 0.5125], ["Ti", 0.1087, 0.6861, 0.6663], ["O", 0.8634, 0.6431, 0.6092], ["Ti", 0.3459, 0.4479, 0.5132], ["O", 0.7845, 0.5073, 0.8597], ["O", 0.5915, 0.769, 0.8299], ["O", 0.5367, 0.3314, 0.624], ["Ti", 0.3389, 0.9024, 0.9241], ["O", 0.9887, 0.8301, 0.9581], ["O", 0.6781, 0.6876, 0.6605], ["O", 0.5039, 0.5682, 0.5207], ["Ti", 0.2952, 0.2037, 0.9466], ["Ti", 0.8581, 0.3897, 0.8333], ["O", 0.3534, 0.1392, 0.6069], ["O", 0.256, 0.6728, 0.6988], ["O", 0.7722, 0.2562, 0.8309], ["O", 0.4532, 0.8368, 0.9659], ["O", 0.0662, 0.2776, 0.65], ["O", 0.78, 0.5357, 0.9444], ["O", 0.728, 0.7421, 0.474], ["O", 0.5936, 0.6034, 0.4431], ["Ti", 0.0555, 0.9676, 0.7244], ["Ti", 0.3702, 0.6527, 0.6578], ["O", 0.0905, 0.0842, 0.8207], ["O", 0.0233, 0.5644, 0.4794], ["O", 0.9132, 0.4467, 0.7835], ["Al", 0.0672, 0.9426, 0.629], ["Ti", 0.6045, 0.6365, 0.7076], ["Ti", 0.3099, 0.8785, 0.5055], ["Ti", 0.7491, 0.019, 0.6592], ["Ti", 0.6478, 0.6008, 0.4986], ["Ti", 0.1646, 0.3995, 0.6393], ["O", 0.1522, 0.8543, 0.5271], ["O", 0.0338, 0.0934, 0.9007], ["O", 0.1256, 0.4488, 0.5868], ["O", 0.0328, 0.169, 0.7375], ["Ti", 0.4567, 0.2342, 0.7837], ["O", 0.3994, 0.0791, 0.9387], ["O", 0.0416, 0.586, 0.7475], ["Ti", 0.3669, 0.0359, 0.7409], ["Ti", 0.0803, 0.7481, 0.9255], ["O", 0.4802, 0.6825, 0.6064]]}, "structure_after_r2scan": {"lattice_angstrom": [[11.336, 0.0, 0.0], [0.0, 11.336, 0.0], [0.0, 0.0, 33.113]], "sites_fractional": [["Ga", 0.9603, 0.9615, 0.4484], ["Ga", 0.2734, 0.2866, 0.4281], ["Ga", 0.9678, 0.4838, 0.4269], ["Ga", 0.2731, 0.7725, 0.4189], ["Ga", 0.48, 0.9905, 0.4278], ["Ga", 0.7752, 0.2526, 0.4284], ["Ga", 0.4884, 0.4855, 0.4206], ["Ga", 0.7008, 0.7133, 0.4192], ["As", 0.122, 0.3823, 0.3865], ["As", 0.372, 0.1328, 0.3864], ["As", 0.1202, 0.8877, 0.3874], ["As", 0.3729, 0.6216, 0.3805], ["As", 0.6276, 0.3596, 0.3857], ["As", 0.8841, 0.1066, 0.3906], ["As", 0.6114, 0.8739, 0.3834], ["As", 0.8669, 0.6244, 0.3837], ["Ga", 0.0013, 0.2439, 0.3453], ["Ga", 0.2474, 0.0028, 0.3434], ["Ga", 0.0037, 0.7544, 0.344], ["Ga", 0.2432, 0.4981, 0.3409], ["Ga", 0.4995, 0.245, 0.3421], ["Ga", 0.7503, 0.998, 0.3441], ["Ga", 0.4979, 0.748, 0.3396], ["Ga", 0.7464, 0.4946, 0.3423], ["As", 0.125, 0.125, 0.2996], ["As", 0.375, 0.375, 0.2996], ["As", 0.125, 0.625, 0.2996], ["As", 0.375, 0.875, 0.2996], ["As", 0.625, 0.125, 0.2996], ["As", 0.875, 0.375, 0.2996], ["As", 0.625, 0.625, 0.2996], ["As", 0.875, 0.875, 0.2996], ["Ga", 0.0, 0.0, 0.2568], ["Ga", 0.25, 0.25, 0.2568], ["Ga", 0.0, 0.5, 0.2568], ["Ga", 0.25, 0.75, 0.2568], ["Ga", 0.5, 0.0, 0.2568], ["Ga", 0.75, 0.25, 0.2568], ["Ga", 0.5, 0.5, 0.2568], ["Ga", 0.75, 0.75, 0.2568], ["As", 0.125, 0.375, 0.214], ["As", 0.375, 0.125, 0.214], ["As", 0.125, 0.875, 0.214], ["As", 0.375, 0.625, 0.214], ["As", 0.625, 0.375, 0.214], ["As", 0.875, 0.125, 0.214], ["As", 0.625, 0.875, 0.214], ["As", 0.875, 0.625, 0.214], ["Ga", 0.0, 0.25, 0.1712], ["Ga", 0.25, 0.0, 0.1712], ["Ga", 0.0, 0.75, 0.1712], ["Ga", 0.25, 0.5, 0.1712], ["Ga", 0.5, 0.25, 0.1712], ["Ga", 0.75, 0.0, 0.1712], ["Ga", 0.5, 0.75, 0.1712], ["Ga", 0.75, 0.5, 0.1712], ["As", 0.125, 0.125, 0.1284], ["As", 0.375, 0.375, 0.1284], ["As", 0.125, 0.625, 0.1284], ["As", 0.375, 0.875, 0.1284], ["As", 0.625, 0.125, 0.1284], ["As", 0.875, 0.375, 0.1284], ["As", 0.625, 0.625, 0.1284], ["As", 0.875, 0.875, 0.1284], ["Ga", 0.9918, 0.0064, 0.0863], ["Ga", 0.2499, 0.2525, 0.084], ["Ga", 0.0029, 0.4957, 0.0842], ["Ga", 0.2527, 0.7485, 0.0871], ["Ga", 0.4964, 0.0031, 0.0893], ["Ga", 0.7528, 0.2551, 0.0819], ["Ga", 0.501, 0.4977, 0.0845], ["Ga", 0.7534, 0.7492, 0.0877], ["As", 0.1362, 0.3877, 0.037], ["As", 0.3697, 0.1119, 0.0449], ["As", 0.1219, 0.8771, 0.0486], ["As", 0.3694, 0.6224, 0.0423], ["As", 0.6314, 0.3908, 0.0368], ["As", 0.8782, 0.1241, 0.0361], ["As", 0.6252, 0.8803, 0.0507], ["As", 0.8718, 0.6247, 0.043], ["Ga", 0.0343, 0.236, 0.9984], ["Ga", 0.2244, 0.9958, 0.0003], ["Ga", 0.0144, 0.7413, 0.0075], ["Ga", 0.2393, 0.5401, 0.9891], ["Ga", 0.5058, 0.2388, 0.0081], ["Ga", 0.7156, 0.0103, 0.0025], ["Ga", 0.5028, 0.7557, 0.0104], ["Ga", 0.7265, 0.5589, 0.9934], ["O", 0.9159, 0.3495, 0.7036], ["Al", 0.5787, 0.7698, 0.631], ["O", 0.3178, 0.2991, 0.675], ["O", 0.0714, 0.6065, 0.5459], ["Ti", 0.159, 0.1534, 0.7767], ["O", 0.2224, 0.2695, 0.9067], ["O", 0.9978, 0.3295, 0.8606], ["O", 0.1935, 0.1711, 0.5482], ["O", 0.422, 0.7837, 0.5311], ["Ti", 0.4425, 0.3773, 0.6586], ["O", 0.923, 0.7946, 0.5316], ["O", 0.7595, 0.9855, 0.8574], ["O", 0.4962, 0.1459, 0.7365], ["O", 0.3879, 0.5483, 0.8463], ["Ti", 0.4087, 0.5287, 0.7928], ["O", 0.2157, 0.9032, 0.9533], ["O", 0.3269, 0.1448, 0.7847], ["Ti", 0.5642, 0.0423, 0.9337], ["O", 0.9891, 0.3029, 0.5147], ["O", 0.3682, 0.8823, 0.4484], ["O", 0.6997, 0.4392, 0.4951], ["O", 0.6221, 0.1516, 0.9007], ["O", 0.4535, 0.8977, 0.7659], ["Ti", 0.9804, 0.2025, 0.6875], ["O", 0.7098, 0.8955, 0.7867], ["O", 0.4607, 0.3815, 0.7828], ["O", 0.3436, 0.0115, 0.5202], ["O", 0.0796, 0.84, 0.8748], ["O", 0.9256, 0.9352, 0.7489], ["Ti", 0.839, 0.6192, 0.8991], ["Ti", 0.8149, 0.3351, 0.5119], ["O", 0.349, 0.4734, 0.6304], ["Ti", 0.5691, 0.7903, 0.7784], ["O", 0.0748, 0.5558, 0.834], ["O", 0.6941, 0.0045, 0.7049], ["O", 0.5426, 0.1118, 0.5581], ["Ti", 0.3559, 0.1451, 0.5516], ["Ti", 0.0872, 0.709, 0.4902], ["Ti", 0.7489, 0.831, 0.8407], ["O", 0.0234, 0.7659, 0.6396], ["O", 0.4942, 0.9049, 0.6082], ["O", 0.0242, 0.0282, 0.4989], ["O", 0.1871, 0.198, 0.4633], ["O", 0.8383, 0.8583, 0.6795], ["O", 0.4011, 0.2972, 0.9696], ["Ti", 0.1641, 0.6846, 0.7555], ["O", 0.5623, 0.1389, 0.8183], ["Al", 0.6182, 0.9714, 0.5815], ["O", 0.4904, 0.5164, 0.6877], ["Ti", 0.0975, 0.4654, 0.7919], ["Ti", 0.1299, 0.9917, 0.8644], ["O", 0.0081, 0.802, 0.4576], ["O", 0.3796, 0.4016, 0.4541], ["O", 0.8666, 0.1162, 0.6632], ["Ti", 0.3634, 0.9778, 0.6317], ["Al", 0.0281, 0.917, 0.5387], ["O", 0.7299, 0.6739, 0.5407], ["Ti", 0.5992, 0.7805, 0.9301], ["O", 0.3121, 0.5636, 0.5512], ["O", 0.1167, 0.4933, 0.6718], ["O", 0.6799, 0.9337, 0.9534], ["O", 0.2234, 0.6549, 0.6243], ["O", 0.2343, 0.8972, 0.623], ["O", 0.5704, 0.0555, 0.4649], ["Ti", 0.0984, 0.1805, 0.5064], ["O", 0.6013, 0.1222, 0.9844], ["Ti", 0.3696, 0.6037, 0.8991], ["Al", 0.0448, 0.4576, 0.5181], ["O", 0.1238, 0.7586, 0.7995], ["O", 0.7619, 0.1927, 0.483], ["O", 0.7361, 0.7518, 0.898], ["O", 0.6738, 0.7552, 0.7334], ["O", 0.2826, 0.7418, 0.9034], ["O", 0.4879, 0.7409, 0.6756], ["Ti", 0.8606, 0.7105, 0.6533], ["O", 0.283, 0.977, 0.8761], ["O", 0.7454, 0.2828, 0.5585], ["O", 0.0004, 0.6558, 0.899], ["O", 0.385, 0.9921, 0.6862], ["O", 0.1291, 0.6581, 0.9755], ["O", 0.8909, 0.482, 0.5351], ["Ti", 0.6272, 0.2172, 0.588], ["O", 0.6845, 0.0853, 0.6143], ["Ti", 0.8938, 0.4864, 0.7276], ["Ti", 0.0618, 0.2482, 0.9031], ["O", 0.7015, 0.8659, 0.6167], ["O", 0.8729, 0.3687, 0.4486], ["Ti", 0.7768, 0.8969, 0.7348], ["Ti", 0.687, 0.128, 0.8511], ["O", 0.9904, 0.2885, 0.9486], ["Al", 0.0342, 0.711, 0.8435], ["Ti", 0.8843, 0.6327, 0.5551], ["Al", 0.4395, 0.6489, 0.5555], ["O", 0.1945, 0.4122, 0.5091], ["O", 0.1729, 0.1451, 0.9804], ["O", 0.8111, 0.946, 0.4726], ["O", 0.3085, 0.5192, 0.9398], ["Al", 0.1865, 0.5671, 0.5809], ["O", 0.2144, 0.9998, 0.7457], ["O", 0.735, 0.5188, 0.7253], ["O", 0.6913, 0.9429, 0.5342], ["O", 0.0099, 0.9658, 0.5865], ["O", 0.3975, 0.3014, 0.5368], ["O", 0.629, 0.6868, 0.9804], ["O", 0.9258, 0.6139, 0.6888], ["Al", 0.6999, 0.0467, 0.4902], ["O", 0.5029, 0.6362, 0.7648], ["O", 0.5182, 0.9067, 0.9007], ["O", 0.8812, 0.744, 0.8342], ["O", 0.5143, 0.6558, 0.9103], ["O", 0.2535, 0.5475, 0.7762], ["O", 0.2359, 0.709, 0.4697], ["O", 0.0629, 0.9939, 0.6728], ["O", 0.1505, 0.3113, 0.7886], ["O", 0.1045, 0.7846, 0.7152], ["Al", 0.7786, 0.8268, 0.5101], ["Ti", 0.1215, 0.6556, 0.6693], ["O", 0.8705, 0.6204, 0.6069], ["Ti", 0.3477, 0.4332, 0.5126], ["O", 0.807, 0.5055, 0.8619], ["O", 0.6047, 0.7563, 0.83], ["O", 0.5506, 0.3075, 0.6245], ["Ti", 0.3482, 0.8901, 0.9188], ["O", 0.9811, 0.8243, 0.9595], ["O", 0.6912, 0.6659, 0.6589], ["O", 0.5042, 0.5541, 0.5189], ["Ti", 0.3019, 0.199, 0.9471], ["Ti", 0.8693, 0.382, 0.8351], ["O", 0.3518, 0.1175, 0.6056], ["O", 0.2693, 0.6533, 0.6988], ["O", 0.7751, 0.2545, 0.8356], ["O", 0.4506, 0.8313, 0.9647], ["O", 0.0879, 0.2491, 0.6528], ["O", 0.805, 0.5504, 0.9453], ["O", 0.7319, 0.7273, 0.4727], ["O", 0.5925, 0.5964, 0.4418], ["Ti", 0.0708, 0.9491, 0.7233], ["Ti", 0.3811, 0.6294, 0.6579], ["O", 0.0996, 0.0683, 0.817], ["O", 0.0291, 0.5531, 0.4733], ["O", 0.9216, 0.4266, 0.7834], ["Al", 0.081, 0.9112, 0.6277], ["Ti", 0.6185, 0.6186, 0.7061], ["Ti", 0.3152, 0.8625, 0.5042], ["Ti", 0.7643, 0.9957, 0.6561], ["Ti", 0.6488, 0.5864, 0.4969], ["Ti", 0.1862, 0.3757, 0.6438], ["O", 0.1575, 0.8369, 0.5254], ["O", 0.0541, 0.0882, 0.899], ["O", 0.1449, 0.4234, 0.5939], ["O", 0.0453, 0.143, 0.7351], ["Ti", 0.469, 0.2181, 0.7827], ["O", 0.3955, 0.0653, 0.94], ["O", 0.0488, 0.5698, 0.7491], ["Ti", 0.3836, 0.0197, 0.7391], ["Ti", 0.095, 0.7669, 0.93], ["O", 0.488, 0.6634, 0.6051]]}, "definitions": "The barrier for holes is the channel's valence edge less the insulator's, and that for electrons is the insulator's conduction edge less the channel's. By our own rule, the glass's valence edge passes over one filled level for every 20 anions, which in oxides usually puts it 0.2 to 0.7 eV under the highest, and with nitrogen can put it further. Its conduction edge passes over up to as many empty levels that are spread over fewer than ten atoms.", "run_times": ["r²SCAN and HSE06 on the channel's crystal in our DFT code (8 atoms): 46 s on 16 vCPUs (Intel Xeon).", "melt, quench and vibrations of the glass with PET-MAD, 6 runs (116 atoms): 2,775 to 2,867 s each on 4 vCPUs (AMD EPYC).", "r²SCAN relaxation of the glass in our DFT code, 6 runs (116 atoms): 217 to 786 s each on 16 vCPUs (AMD EPYC, Intel Xeon).", "levels of the glass in our DFT code, once with HSE06 and twice with dielectric-dependent PBE0, 6 runs (116 atoms): 371 to 501 s each on 16 vCPUs (AMD EPYC, Intel Xeon).", "melt and quench of the insulator on the channel with PET-MAD, 10 runs (245 atoms): 819 to 1,539 s each on 16 vCPUs (AMD EPYC, Intel Xeon).", "r²SCAN relaxation of the stack in our DFT code, 10 runs (245 atoms): 288 to 1,048 s each on 16 vCPUs (AMD EPYC, Intel Xeon)."]}